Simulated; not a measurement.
{"formula": "ErCoH6", "space_group": "R-3m", "property": "refractive index and optical absorption", "method": {"name": "r²SCAN by independent particles, moved to HSE06's gap, without excitons, local fields, phonons or spin–orbit coupling", "program": "our DFT code"}, "notes": ["The 4f electrons of Er are held in the core, so every transition from or to them is missing, and the real crystal can absorb light below these onsets.", "The onsets share the error of HSE06's gap. In our tests on eight compounds of Cr, Fe, Co or Ni without moments, HSE06's gap was always wider than the measured one, by 0.5 to 2.3 eV, about as much as it lay above plain r²SCAN's.", "Coordinates of k are in the reciprocal axes of the conventional cell.", "The remaining notes are on the crystal's structure and ground state.", "Er is calculated as trivalent, with its 4f electrons held in the core, so their moment and levels are left out. Its PAW file is pslibrary's, regenerated with an added f projector that was set by agreement with VASP.", "The gap in r²SCAN is typically 20 to 30% too narrow, by our tests."], "caution": "Some of these results are doubtful; see the notes after them.", "structure": {"cell": {"a": 4.239, "c": 10.966}, "sites": [["Er", "3a", 0, 0, 0], ["Co", "3b", 0, 0, 0.5], ["H", "18h", 0.1635, 0.8365, 0.2425]], "relaxed_in": "r²SCAN", "starting_structure": "a calculated one from the Alexandria database"}, "values": {"refractive_index_at_long_wavelengths": 2.51, "electronic_permittivity": 6.31, "refractive_index_at_589_nm": 2.65, "refractive_index_at_589_nm_by_polarisation": {"across c": 2.61, "along c": 2.73}, "birefringence_at_long_wavelengths": 0.093, "birefringence_at_589_nm": 0.115, "abbe_number": null, "onset_of_direct_absorption_at_1_per_μm_eV": 3.44, "onset_above_band_gap_eV": 1.12, "onset_of_direct_absorption_at_10_per_μm_eV": 3.75, "direct_absorption_at_589_nm_per_μm": 0, "efficiency_of_an_ideal_solar_cell_0.5_μm_thick_by_direct_absorption_percent": 0.9}, "ground_state": {"method": "r²SCAN", "program": "our DFT code", "energy_above_hull_meV_per_atom": 2, "magnetic_order_without_4f_moments": "none"}, "notes_on_the_results": {"notes": ["The shift to HSE06's gap, of 1.05 eV, is probably set by d or f levels. It would then be false for the other transitions, and this spectrum far from the real one.", "Every transition is moved up by 1.05 eV, which makes the least direct gap 3.44 eV, as in HSE06. The band gap in HSE06 is 2.33 eV, and without phonons nothing is absorbed between the two.", "The transition across r²SCAN's least direct gap, at a point near k = (0, 0.38, 0.75), is weak: its Kane energy 2|p|²/m is 0.35 eV, as a mean over polarisations (0.38 across c and 0.27 along c). The first transition at that point whose mean Kane energy is 1 eV or more lies 0.97 eV higher.", "Up to 10 eV, the mean ε₂, smoothed by 0.1 eV, has peaks of 7.5 at 4.5 eV, 8.0 at 6.1 eV and 7.8 at 7.3 eV.", "The mean index rises by 0.1189 from 656 to 486 nm, for an Abbe number of 13.9, which doesn't count, since with phonons the crystal would absorb some of that light across its indirect gap.", "Sunlight (AM1.5G) offers 8.6 mA/cm² above the band gap of 2.33 eV, of which a film 500 nm thick on a mirror, with no reflection at its front, absorbs 0.5 by direct transitions. With only the radiative loss of a perfect absorber with that gap, a film's efficiency would be 0.9%. With so indirect a gap a real film also absorbs with a phonon's help, as silicon does, and could be far more efficient.", "If this gap lies between the filled and the empty d levels of Co, HSE06 may overstate it, since in pyrite it sets such levels over 1 eV farther apart than GW does (Zhang and Jiang, 2021, Front. Chem. 9, 747972). The onsets would then be too high, and the index too low."], "on_the_method": {"known_error": "In our test on pyrite, in which so large a shift was set by d levels, this method put the edge of absorption over 1 eV too high."}}, "run_times": {"this_property": ["Our DFT code, HSE06 single point with band energies (8 atoms, 196 k-points, bands at 3 k-points): 15 s on 16 vCPUs (AMD EPYC).", "Our DFT code, r²SCAN single point with independent-particle optics (8 atoms, 7×7×7 k-mesh, 44 bands, k·p interpolation between the k-points): 30 s on 4 vCPUs (Intel Xeon).", "Our DFT code, r²SCAN single point with independent-particle optics (8 atoms, 7×7×7 k-mesh, 1 k-point for the optics, 21 empty bands): 7 s on 4 vCPUs (Intel Xeon).", "Together these used 6.5 vCPU-minutes."]}}